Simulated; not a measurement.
{"formula": "Y2Ni2Zn3", "space_group": "C2/m", "property": "optical response and colour of a metal", "method": {"name": "r²SCAN", "program": "dft", "known_error": "In our tests on 21 metals, its reflectance near 633 nm missed the measured one by 4 percentage points in the median, but by 19 to 28 in copper, TiN and AuAl₂, and in an earlier test by 38 in VN."}, "notes": ["The spectrum is that of independent particles, without local fields or spin–orbit coupling. The free electrons' damping isn't calculated, but taken as 0.1 eV. The transitions between bands are smeared by 0.1 eV, and their lifetimes, which would smooth peaks and dips, are left out.", "A reflectance is a flat surface's at normal incidence, and the colour is that of its mirror reflection in daylight. They and ε are means over polarisations. The film is free-standing and has that mean ε, and the sunlight is AM1.5G. The sphere is far smaller than the wavelength, and a value for a range is a mean over photon energy.", "The lowest plasmon is taken as the first energy at which ε₁ rises through zero with an ε₂ under 2, or under 5 if that zero is sharp. The strongest peak of energy loss can lie far higher. Over 8 eV ε₁ often grazes zero, so the plasmon can be many eV wide, and another zero could have counted. Its energy hasn't been tested against measurement."], "structure": {"cell": {"a": 9.502, "b": 4.003, "c": 6.901, "beta": 114.17}, "sites": [["Y", "4i", 0.3587, 0, 0.2307], ["Ni", "4i", 0.3659, 0, 0.8059], ["Zn", "2a", 0, 0, 0], ["Zn", "4i", 0.1397, 0, 0.4397]], "relaxed_in": "r²SCAN", "starting_structure": "a calculated one from the Open Quantum Materials Database"}, "values": {"unscreened_plasma_energy_of_free_electrons_eV": 4.01, "least_unscreened_plasma_energy_over_polarisations_eV": 3.15, "polarisation_of_plasmon_and_onset": "in the direction in which the crystal conducts best", "lowest_plasmon_eV": 13.6, "interband_onset_eV": null, "reflectance_percent": {"450 nm": 53, "550 nm": 53, "633 nm": 56, "650 nm": 57}, "permittivity_at_633_nm": {"ε1": -3.8, "ε2": 17}, "interband_ε2": {"0.5 eV": 70, "0.75 eV": 53, "1 eV": 40, "1.25 eV": 29, "1.5 eV": 22, "2 eV": 17, "3 eV": 13, "5 eV": 6.1}, "plasmonic_quality_−ε1/ε2_at_633_nm": 0.22, "colour_CIELAB": {"L*": 78, "a*": 2, "b*": 1, "C*": 2}, "sunlight_absorbed_by_an_opaque_piece_percent": 39, "daylight_through_a_10_nm_film_percent": 27, "width_of_hyperbolic_range_eV": 0.0, "absorption_of_a_small_sphere_in_water_um2_per_um3": {"400 to 700 nm": 17, "700 to 1350 nm": 5.3}, "mean_interband_ε2_from_800_to_2500_nm": 41}, "ground_state": {"method": "r²SCAN", "program": "dft", "energy_above_hull_meV_per_atom": 1, "magnetic_order": "none"}, "notes_on_the_results": {"notes": ["The free electrons' plasma energy is 4.01 eV (4.8 along b, 4.0 at 14° from c and 3.2 at 38° from a). The plasmon is given for light polarised in the direction in which the crystal conducts best. With the transitions between bands, the lowest plasmon lies at 13.60 eV, where that polarisation's ε₁ rises through zero and ε₂, with the free electrons' part, is 0.69.", "For light polarised in the direction in which the crystal conducts best, the ε₂ of the transitions between bands is already over 1 at 0.3 eV, the lowest energy that is looked at, so no onset is given. A clear window, in which it stays under 1 just above the plasmon, is looked for only where the plasmon lies under 5 eV.", "At 633 nm, by axis, ε is −7.2 + 15i along b, −4.6 + 18i nearly perpendicular to the ab plane and 0.34 + 18i at 4° from a. Depending on the polarisation, the reflectance runs from 51 to 60%, a contrast of 9 points.", "The absorption of a small sphere of it in water has no strong, clear peak between 0.5 and 5 eV, but rises to 81 μm² per μm³ by 5 eV. The sphere's plasmon needs ε₁ near −3.5 and a small ε₂.", "From 1.93 eV to 3.07 eV, ε₁ is negative for one polarisation and positive for another, and that is the widest of several such stretches. But to count as hyperbolic it has to be larger in size than ε₂ in both, and no such range is 0.05 eV wide. Within that stretch it comes nearest at 2.24 eV, where ε is −4.8 + 12i along b and 3.3 + 17i at 9° from a."]}, "run_times": {"this_property": ["r²SCAN single point with independent-particle optics (7 atoms, 480 k-points, 56 empty bands): 43 min on 4 vCPUs (AMD EPYC)."]}}